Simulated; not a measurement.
{"formula": "TlCu2Se2", "space_group": "I4/mmm", "property": "plasma frequency and Fermi velocity", "method": {"name": "r²SCAN", "program": "The DFT code and BoltzTraP2 26.3.1", "known_error": "In our tests on 28 metals, its plasma frequencies missed the measured ones by 13% in the median and were mostly too high, most of all in the magnets Fe and FeSn, at 1.7 and 2.6 times the measured."}, "notes": ["BoltzTraP2 interpolated the bands from 180 irreducible k-points. The sums over the Fermi surface are at 300 K, without spin–orbit coupling. The plasma frequency is Drude's, unscreened. All electrons are taken to have one mean free path λ, which isn't calculated. Correlations that make electrons heavier are left out."], "structure": {"cell": {"a": 3.853, "c": 14.333}, "sites": [["Tl", "2a", 0, 0, 0], ["Cu", "4d", 0, 0.5, 0.25], ["Se", "4e", 0, 0, 0.3556]], "relaxed_in": "r²SCAN", "starting_structure": "a calculated one from the Materials Project"}, "values": {"plasma_frequency_eV": 3.03, "rms_fermi_velocity_1e5_m_per_s": 4.13, "resistivity_times_mean_free_path_1e-16_ohm_m2": 23.0, "lowest_plasma_frequency_eV": 1.85, "highest_plasma_frequency_eV": 3.47, "resistivity_times_mean_free_path_along_best_axis_1e-16_ohm_m2": 17.4, "resistivity_times_mean_free_path_along_worst_axis_1e-16_ohm_m2": 64.8}, "ground_state": {"method": "r²SCAN", "program": "dft", "energy_above_hull_meV_per_atom": 0, "magnetic_order": "none"}, "notes_on_the_results": {"notes": ["The plasma frequency is 3.47 eV in the ab plane and 1.85 along c, with a root mean square of 3.03. On their own k-mesh, these sums have 0.44 states per eV and atom at the Fermi level.", "The resistivity times λ is 17.4 × 10⁻¹⁶ Ω m² in the ab plane and 64.8 along c, with a harmonic mean of 23.0."]}, "run_times": {"this_property": ["r²SCAN single point with band energies, 3 runs (5 atoms, 400 k-points): from 11 s (bands at 87 k-points) to 18 s (bands at 320 k-points) on 4 vCPUs (AMD EPYC), summing to 41 s.", "BoltzTraP2, band interpolation and Boltzmann transport, 2 runs (5 atoms): 3 s (3 bands, 87 irreducible k-points) and 3 s (4 bands, 180 irreducible k-points) on 4 vCPUs (AMD EPYC).", "Together these used 3.1 vCPU-minutes."]}}